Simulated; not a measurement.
{"formula": "CrPd14In", "space_group": "P4/mmm", "property": "electric field gradients and quadrupole couplings", "method": {"name": "r²SCAN", "program": "our DFT code", "known_error": "In our tests on 74 crystals, none a known magnet or with a U, 83 quadrupole couplings lay typically 10% from the measured ones, but small ones can be far off, and in four salts with nearly degenerate d orbitals Fe's Mössbauer splittings were mostly 1.6 to 3 times too large."}, "notes": ["The gradients are for atoms at rest. Vzz is the tensor's principal value of largest size. A coupling is the size of eQVzz/h, for the isotope's tabulated quadrupole moment Q (Stone, IAEA, INDC(NDS)-0833, 2021). A site's number counts its element's sites in the structure's order.", "Spin–orbit coupling is left out, which can move the gradients at and beside In. In our tests it moved some heavy elements' by next to nothing, and Bi's in Bi₂Se₃ by over half.", "The gradients are those of the magnetic state, whose order, uneven filling of the orbitals or slight distortion can give a site a gradient or an asymmetry that the structure's symmetry forbids. Where it makes a site's atoms differ, the largest is given. An NQR line leaves out the hyperfine field of that order, which would split it.", "The remaining notes are on the crystal's structure and ground state.", "r²SCAN puts the magnetic metals Cr, Fe and Co too low in energy beside many of their compounds, so one that has been made can seem unstable, most of all where that element is among its competing phases.", "r²SCAN can give a metal moments that are too large, or that the real one lacks, and can choose the wrong order."], "caution": "Some of these results are doubtful; see the notes after them.", "structure": {"cell": {"a": 5.558, "c": 7.838}, "sites": [["Cr", "1a", 0, 0, 0], ["Pd", "1b", 0, 0, 0.5], ["Pd", "1d", 0.5, 0.5, 0.5], ["Pd", "2e", 0, 0.5, 0.5], ["Pd", "2f", 0, 0.5, 0], ["Pd", "8r", 0.2474, 0.2474, 0.2489], ["In", "1c", 0.5, 0.5, 0]], "relaxed_in": "r²SCAN", "starting_structure": "a calculated one from the Alexandria database"}, "values": {"sites": {"Cr": {"Vzz_1e21_V_per_m2": 1.02, "asymmetry": 0.0, "isotope": "53Cr", "quadrupole_coupling_size_MHz": 3.69, "highest_NQR_line_MHz": 1.85}, "Pd1": {"Vzz_1e21_V_per_m2": -2.32, "asymmetry": 0.0, "isotope": "105Pd", "quadrupole_coupling_size_MHz": 37.0, "highest_NQR_line_MHz": 11.1}, "Pd2": {"Vzz_1e21_V_per_m2": -3.58, "asymmetry": 0.0, "isotope": "105Pd", "quadrupole_coupling_size_MHz": 57.1, "highest_NQR_line_MHz": 17.1}, "Pd3": {"Vzz_1e21_V_per_m2": 0.8, "asymmetry": 0.66, "isotope": "105Pd", "quadrupole_coupling_size_MHz": 12.7, "highest_NQR_line_MHz": 3.55}, "Pd4": {"Vzz_1e21_V_per_m2": -2.92, "asymmetry": 0.45, "isotope": "105Pd", "quadrupole_coupling_size_MHz": 46.6, "highest_NQR_line_MHz": 13.5}, "Pd5": {"Vzz_1e21_V_per_m2": 1.36, "asymmetry": 0.31, "isotope": "105Pd", "quadrupole_coupling_size_MHz": 21.6, "highest_NQR_line_MHz": 6.38}, "In": {"Vzz_1e21_V_per_m2": -0.61, "asymmetry": 0.0, "Vzz_axis": "along c", "isotope": "115In", "quadrupole_coupling_size_MHz": 11.5, "highest_NQR_line_MHz": 1.91}}}, "ground_state": {"method": "r²SCAN", "program": "our DFT code", "energy_above_hull_meV_per_atom": 14, "magnetic_order": "ferromagnetic", "kind_of_order_is_decided_in_this_method": false}, "notes_on_the_results": {"notes": ["By Löwdin's projections, In's p orbital along the axis of Vzz holds 0.72 electrons, and the two across it 0.71 each on average. These counts move charge from anions to cations, so they compare only between sites with like neighbours, and to about 0.03 electron. In our tests an imbalance of under 0.2 electron followed the gradient poorly.", "The gradient at Pd1, Pd2, Pd3, Pd4 and Pd5 is what is left of large parts that cancel. In our repeats of gradients over 0.3 × 10²¹ V/m² that passed our other checks, our DFT code's and VASP's sizes differed by over a quarter at 3 of 36 sites of Pd and 12 of 55 of Pt.", "At Cr, Pd1, Pd2, Pd3, Pd4 and Pd5, a coarser mesh of k-points may change the gradient by up to a quarter, or by 0.04 × 10²¹ V/m² where it is small.", "The remaining notes are on the crystal's structure and ground state.", "The magnetic order is undecided, since the lowest states are too close to rank with confidence."]}, "run_times": {"this_property": ["Our DFT code, r²SCAN single point with electric field gradients, 2 runs (16 atoms, spin-polarised): 43 s (392 k-points) and 2.4 min (768 k-points) on 16 vCPUs.", "Our DFT code, r²SCAN single point (16 atoms, 864 k-points, spin-polarised): 90 s on 16 vCPUs (Intel Xeon).", "Together these used 73 vCPU-minutes."]}}